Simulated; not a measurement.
{"formula": "Sr2IrAuAl4", "space_group": "Amm2", "property": "plasma frequency and Fermi velocity", "method": {"name": "r²SCAN", "program": "The DFT code and BoltzTraP2 26.3.1", "known_error": "In our tests on 28 metals, its plasma frequencies missed the measured ones by 13% in the median and were mostly too high, most of all in the magnets Fe and FeSn, at 1.7 and 2.6 times the measured."}, "notes": ["BoltzTraP2 interpolated the bands from 509 irreducible k-points. The sums over the Fermi surface are at 300 K, without spin–orbit coupling. The plasma frequency is Drude's, unscreened. All electrons are taken to have one mean free path λ, which isn't calculated. Correlations that make electrons heavier are left out."], "structure": {"cell": {"a": 7.4, "b": 4.238, "c": 11.562}, "sites": [["Sr", "2a", 0, 0, 0], ["Sr", "2b", 0.5, 0, 0.0981], ["Ir", "2a", 0, 0, 0.2667], ["Au", "2b", 0.5, 0, 0.825], ["Al", "4c", 0.1803, 0, 0.7282], ["Al", "4c", 0.301, 0, 0.3686]], "relaxed_in": "r²SCAN", "starting_structure": "a calculated one from the Open Quantum Materials Database"}, "values": {"plasma_frequency_eV": 3.75, "rms_fermi_velocity_1e5_m_per_s": 5.39, "resistivity_times_mean_free_path_1e-16_ohm_m2": 20.0, "lowest_plasma_frequency_eV": 3.06, "highest_plasma_frequency_eV": 4.52, "resistivity_times_mean_free_path_along_best_axis_1e-16_ohm_m2": 14.8, "resistivity_times_mean_free_path_along_worst_axis_1e-16_ohm_m2": 24.7}, "ground_state": {"method": "r²SCAN", "program": "dft", "energy_above_hull_meV_per_atom": 32, "magnetic_order": "none"}, "notes_on_the_results": {"notes": ["The plasma frequency is 4.52 eV along b, 3.53 along a and 3.06 along c, with a root mean square of 3.75. On their own k-mesh, these sums have 0.42 states per eV and atom at the Fermi level.", "The resistivity times λ is 14.8 × 10⁻¹⁶ Ω m² along b, 23.8 along a and 24.7 along c, with a harmonic mean of 20.0."]}, "run_times": {"this_property": ["r²SCAN single point with band energies (8 atoms, 240 k-points, bands at 83 k-points): 24 s on 4 vCPUs (AMD EPYC).", "r²SCAN single point with band energies, 4 runs (8 atoms, 240 k-points): from 10 s (bands at 204 k-points) to 17 s (bands at 509 k-points) on 16 vCPUs (AMD EPYC), summing to 56 s.", "BoltzTraP2, band interpolation and Boltzmann transport, 3 runs (8 atoms, 5 bands): from 5 s (83 irreducible k-points) to 7 s (509 irreducible k-points) on 4 vCPUs (AMD EPYC), summing to 18 s.", "Together these used 18 vCPU-minutes."]}}